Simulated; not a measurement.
{"formula": "Ag2CuAsSe4", "space_group": "I-4", "property": "Seebeck coefficient against doping and temperature", "of": {"carriers": "electrons"}, "method": {"name": "Boltzmann equation at a constant relaxation time, on HSE06's bands with spin–orbit coupling, as our own script fitted them to its levels and r²SCAN's", "program": "The DFT code and BoltzTraP2 26.3.1", "known_error": "In our tests on five undoped semimetals at 300 K, it had the wrong sign in two, and missed the measured coefficients by 8 to 79 μV/K, while it gave another, Fe₂VAl, a false gap of about 1 eV. In later tests with the DFT code on ScAs and WSi₂, whose bands overlap by over 1 eV, it had the right signs, and missed their small coefficients by up to 7 μV/K. In our tests on 16 doped crystals with gaps under 1 eV in r²SCAN, it missed 66 measured coefficients by 20 μV/K in the median, and nine in ten by under 70."}, "notes": ["BoltzTraP2 interpolated the bands from 254 k-points that symmetry leaves distinct, and misses further points near the edges by about 3 meV.", "The undoped values hang on the gap, and the coefficient above all on the assumption that electrons and holes have the same relaxation time. At 300 K they hold only for a perfect crystal, since a real one's defects can outnumber so few carriers.", "Each mass is that of one parabolic band with as many electrons and the same conductivity or Seebeck coefficient. Those are of the electrons alone, and count the undoped crystal's own among them.", "The values without an axis are for grains of all orientations side by side.", "While one sign of carrier conducts, the coefficient depends on how the relaxation time changes with energy, and not on its length. The second set of values has scattering in proportion to the density of states, which in doped crystals missed measurements by more, nearly always falling short, and sometimes had the wrong sign.", "Doping only moves the Fermi level in the static crystal's bands, which is crude at 10²¹ per cm³. Phonon drag and polarons are left out, and whether the crystal can be so doped or so heated isn't calculated.", "The remaining notes are on the crystal's structure and ground state.", "r²SCAN+rVV10 puts Cu's and Ag's filled d levels too high, so such a compound's gap is typically 0.6 to 1.1 eV too narrow, and can close."], "caution": "Some of these results are doubtful; see the notes after them.", "values": {"net_doping_per_cm3": [1e+18, 1e+19, 1e+20, 1e+21], "seebeck_coefficient_microvolt_per_K": {"300 K": [-184, -67, -68, null], "600 K": [-298, -167, -121, null], "900 K": [-175, -254, -170, -83]}, "seebeck_coefficient_with_scattering_by_density_of_states_microvolt_per_K": {"300 K": [-128, -12, 55, null], "600 K": [-216, -55, 65, null], "900 K": [-217, -122, 21, 45]}, "seebeck_coefficient_by_axis_microvolt_per_K": {"a": {"300 K": [-187, -69, -75, null], "600 K": [-304, -176, -134, null], "900 K": [-185, -270, -187, -90]}, "c": {"300 K": [-179, -64, -54, null], "600 K": [-289, -152, -92, null], "900 K": [-158, -224, -131, -50]}}, "conductivity_over_relaxation_time_1e18_per_ohm_m_s": {"300 K": [0.29, 2.1, 8.6, null], "600 K": [0.22, 1.6, 7.6, null], "900 K": [0.39, 1.1, 6.3, 30]}, "conductivity_over_relaxation_time_by_axis_1e18_per_ohm_m_s": {"a": {"300 K": [0.27, 2.0, 8.7, null], "600 K": [0.2, 1.5, 7.8, null], "900 K": [0.38, 1.1, 6.7, 37]}, "c": {"300 K": [0.35, 2.5, 8.4, null], "600 K": [0.25, 1.8, 7.1, null], "900 K": [0.41, 1.1, 5.6, 17]}}, "undoped_seebeck_coefficient_microvolt_per_K": {"300 K": -455, "600 K": -221, "900 K": -117}, "undoped_seebeck_coefficient_with_scattering_by_density_of_states_microvolt_per_K": {"300 K": -688, "600 K": -344, "900 K": -231}, "undoped_seebeck_coefficient_by_axis_microvolt_per_K": {"a": {"300 K": -428, "600 K": -213, "900 K": -124}, "c": {"300 K": -496, "600 K": -234, "900 K": -104}}, "undoped_conductivity_over_relaxation_time_1e18_per_ohm_m_s": {"300 K": 0.00035, "600 K": 0.052, "900 K": 0.35}, "undoped_conductivity_over_relaxation_time_by_axis_1e18_per_ohm_m_s": {"a": {"300 K": 0.00032, "600 K": 0.048, "900 K": 0.34}, "c": {"300 K": 0.00042, "600 K": 0.059, "900 K": 0.36}}, "undoped_carriers_of_each_sign_per_cm3": {"300 K": 930000000000000.0, "600 K": 1.9e+17, "900 K": 2.2e+18}, "fermi_level_above_the_conduction_band_bottom_eV": {"300 K": [0.02, 0.16, 0.31, null], "600 K": [-0.04, 0.1, 0.28, null], "900 K": [-0.09, 0.02, 0.22, 0.5]}, "conductivity_mass_in_electron_masses": {"300 K": [0.096, 0.13, 0.33, null], "600 K": [0.13, 0.18, 0.37, null], "900 K": [0.25, 0.28, 0.45, 0.93]}, "seebeck_mass_in_electron_masses": {"300 K": [0.083, 0.11, 0.5, null], "600 K": [0.12, 0.17, 0.49, null], "900 K": [0.24, 0.28, 0.53, 0.96]}, "highest_power_factor_over_relaxation_time_1e10_W_per_m_K2_s": {"300 K": 4.2, "600 K": 13, "900 K": 23}, "doping_at_that_power_factor_per_cm3": {"300 K": 2e+20, "600 K": 3e+20, "900 K": 4e+20}, "seebeck_coefficient_at_that_power_factor_microvolt_per_K": {"300 K": -60, "600 K": -93, "900 K": -117}, "with_a_coefficient_of_at_least_100_microvolt_per_K": {"highest_power_factor_over_relaxation_time_1e10_W_per_m_K2_s": {"300 K": 1.1, "600 K": 13}, "doping_at_that_power_factor_per_cm3": {"300 K": 2e+18, "600 K": 2e+20}, "seebeck_coefficient_at_that_power_factor_microvolt_per_K": {"300 K": -131, "600 K": -100}}, "gap_of_these_bands_eV": 0.41}, "structure": {"cell": {"a": 5.946, "c": 10.825}, "sites": [["Ag", "2a", 0, 0, 0], ["Ag", "2c", 0, 0.5, 0.25], ["Cu", "2b", 0, 0, 0.5], ["As", "2d", 0, 0.5, 0.75], ["Se", "8g", 0.214, 0.2524, 0.622]], "relaxed_in": "r²SCAN+rVV10", "starting_structure": "a calculated one from the Alexandria database"}, "ground_state": {"method": "r²SCAN+rVV10", "program": "dft", "energy_above_hull_meV_per_atom": 35, "magnetic_order": "none"}, "notes_on_the_results": {"notes": ["The bands are r²SCAN's, corrected by a fit to HSE06's own levels at 59 k-points. Near the edges the fit misses a point that is left out of it by about 26 meV, on average.", "The bands have a gap of 0.41 eV, against next to no gap or overlap in r²SCAN with spin–orbit coupling. HSE06 was made self-consistent on a thin k-mesh, which can widen a narrow gap by about 0.05 eV.", "Within 0.3 eV of their bottom, the conduction bands have minima at Γ (one valley) and at the zone-boundary point k = (0.5, 0.5, 0) (2 valleys, 0.25 eV higher). Here k is in the reciprocal axes of the conventional cell. Near the valence band's top the fit misses one of HSE06's own levels by 83 meV. Valleys with a barrier of under 15 meV between them count as one.", "If the real crystal has a gap, even HSE06 may leave it too narrow or closed, since the structure was relaxed without one, which can move the bonds that set it.", "The undoped crystal's own electrons and holes change the coefficient by 10 μV/K or more up to 10¹⁸ per cm³ at 600 K and up to 10¹⁹ at 900 K, and the second set's often at heavier doping and lower temperature too. Those values hang on the gap, and on giving electrons and holes the same relaxation time.", "A null Seebeck coefficient at one doping is where the Fermi level would lie over 0.5 eV beyond the gap, which wasn't calculated.", "The highest power factor is sought among the dopings of 10¹⁷ to 10²¹ per cm³ that give the coefficient the carriers' own sign, and leave the Fermi level within 0.5 eV of the gap. At 300 and 600 K its coefficient is under 100 μV/K in size, so the carriers' own conduction of heat would leave a poor thermoelectric."]}, "run_times": {"this_property": ["r²SCAN single point, 2 runs (8 atoms): 11 s (4×4×4 k-mesh) and 22 s (200 k-points) on 4 vCPUs (AMD EPYC).", "r²SCAN single point with band energies, 4 runs (8 atoms, 128 k-points): from 17 s (bands at 18 k-points) to 35 s (bands at 97 k-points) on 4 vCPUs (AMD EPYC), summing to 89 s.", "r²SCAN single point with band energies (8 atoms, 128 k-points, bands at 571 k-points): 33 s on 16 vCPUs (AMD EPYC).", "r²SCAN+SOC single point with band energies, 7 runs (8 atoms, 5×5×5 k-mesh): from 19 s (bands at 5 k-points) to 2.1 min (bands at 91 k-points) on 16 vCPUs (AMD EPYC), summing to 5.4 min.", "Gaussian-process model of a hybrid's correction to the bands, 5 runs: 2 s each on 4 vCPUs (Intel Xeon), summing to 10 s.", "HSE06+SOC single point with band energies, 4 runs (8 atoms, 16 k-points, light settings): from 3.0 min (bands at 12 k-points) to 4.3 min (bands at 18 k-points) on 16 vCPUs (AMD EPYC), summing to 14 min.", "BoltzTraP2, band interpolation and Boltzmann transport (8 atoms, 10 bands, 254 irreducible k-points): 10 s on 4 vCPUs (Intel Xeon).", "BoltzTraP2, band interpolation and search for valleys (8 atoms, 10 bands, 254 irreducible k-points): 10 s on 4 vCPUs (Intel Xeon).", "Together these used 5.5 vCPU-hours."]}}